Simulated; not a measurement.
{"formula": "KHgF4", "space_group": "I4/mcm", "property": "electric field gradients and quadrupole couplings", "method": {"name": "r²SCAN", "program": "dft", "known_error": "These runs use the DFT code's usual PAW data, as the ground state did."}, "notes": ["The gradients are for atoms at rest. Vzz is the tensor's principal value of largest size. A coupling is the size of eQVzz/h, for the isotope's tabulated quadrupole moment Q (Stone, IAEA, INDC(NDS)-0833, 2021).", "Spin–orbit coupling is left out, which can move the gradients at and beside Hg. In our tests it moved some heavy elements' by next to nothing, and Bi's in Bi₂Se₃ by over half.", "We haven't compared a gradient at Hg with measurement, so the known error doesn't cover it.", "The gradients are those of the magnetic state, whose order, uneven filling of the orbitals or slight distortion can give a site a gradient or an asymmetry that the structure's symmetry forbids. Where it makes a site's atoms differ, the largest is given. An NQR line leaves out the hyperfine field of that order, which would split it.", "The remaining notes are on the crystal's structure and ground state.", "r²SCAN can choose the wrong magnetic order, or give one to a crystal that really has none."], "structure": {"cell": {"a": 5.777, "c": 12.06}, "sites": [["K", "4a", 0, 0, 0.25], ["Hg", "4d", 0, 0.5, 0], ["F", "16l", 0.1871, 0.6871, 0.1135]], "relaxed_in": "r²SCAN", "starting_structure": "a guess, made by putting other elements into another crystal's structure, and relaxing or resizing it with learned potentials"}, "values": {"sites": {"K": {"Vzz_1e21_V_per_m2": -1.15, "asymmetry": 0.0, "isotope": "39K", "quadrupole_coupling_size_MHz": 1.67, "highest_NQR_line_MHz": 0.836}, "Hg": {"Vzz_1e21_V_per_m2": 25.5, "asymmetry": 0.39, "Vzz_axis": "at right angles to c", "isotope": "201Hg", "quadrupole_coupling_size_MHz": 239, "highest_NQR_line_MHz": 122}, "F": {"Vzz_1e21_V_per_m2": 18.7, "asymmetry": 0.06}}}, "ground_state": {"method": "r²SCAN", "program": "dft", "energy_above_hull_meV_per_atom": 0, "magnetic_order": "antiferromagnetic"}, "notes_on_the_results": {"notes": ["The remaining notes are on the crystal's structure and ground state.", "At its size, the gap in r²SCAN is typically 20 to 40% too narrow, by our tests, and can be under half the real one."]}, "run_times": {"this_property": ["r²SCAN single point with electric field gradients (24 atoms, 100 k-points, spin-polarised): 51 s on 4 vCPUs (Intel Xeon)."]}}